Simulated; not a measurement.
{"series": "The Al adatom on Al3Sc (L12)", "what_changes": "the face", "about": "These values are gathered from the members' own records, and the series may have further members that aren't given here. A pair of members is compared in the methods that have both. The methods disagree on it if two put it in opposite orders, each by more than any stated margin, and it's otherwise too close to tell if one is within that margin. Signs are counted likewise. A percentage is null where the mean size is within the margin. Agreement between methods doesn't show that they're right.", "quantities": [{"quantity": "its migration barrier in the easiest direction, in eV", "methods_and_checks": ["Plane-wave DFT, on the structures of each member's meta-GGA, which began from a learned potential's search. PBEsol and RPBE are single points. A migration barrier is the highest saddle of the lowest route found on which the defect advances without end, over the lowest form that has the same atoms, which needn't lie on that route. The faces are bare and relaxed, and are ideal cuts unless a note says otherwise. A plane's energy here is the mean of an ideal cut's two sides, so a single face of another plane can be lower. This method missed its lab check. The main method differed from 11 measured barriers of a metal's own adatom, on faces of Al, Cu, Ir, Rh and W, by 22% on average (9 too high), and gave no value for 1 more. Our limit for passing is 20%. Vacancies, formation energies and compounds' faces are unchecked."], "members": [{"member": "(100)", "note": "Its cell has 80 sites.", "r²SCAN": 0.16, "PBEsol": 0.22, "RPBE": 0.19}, {"member": "(110)", "note": "Its cell has 84 sites.", "r²SCAN": 0.78, "PBEsol": 0.69, "RPBE": 0.65}, {"member": "(111)", "note": "Its cell has 60 sites.", "r²SCAN": 0.8, "PBEsol": 0.81, "RPBE": 0.75}, {"member": "(210)", "note": "Its cell has 88 sites. In r²SCAN the Al adatom on (210) forms for under 0.15 eV, so in equilibrium this face wouldn't stay as it was cut. In r²SCAN the Al vacancy on (210) forms for under 0.15 eV, so in equilibrium this face wouldn't stay as it was cut. In r²SCAN the Sc adatom on (210) forms for under 0.15 eV, so in equilibrium this face wouldn't stay as it was cut.", "r²SCAN": 0.12, "PBEsol": 0.13, "RPBE": 0.11}, {"member": "(210), reconstructed in a doubled cell", "note": "Its cell has 132 sites. From the route's own lowest form its barrier is 0.28 eV in r²SCAN. Its face's top atoms have shifted, to a form that DFT puts under the ideal cut. The potential's search left paths untried or unsettled that might be lower. Its lowest form, or one on its route, disturbs atoms half a cell apart, and so feels its own image. A larger cell could change its energies by more than in our tests. No wider cell was run, for its cost. In r²SCAN the Al adatom on (210) forms for under 0.15 eV, so in equilibrium this face wouldn't stay in this form.", "r²SCAN": 0.39, "PBEsol": 0.61, "RPBE": 0.38}, {"member": "(211)", "note": "Its cell has 96 sites.", "r²SCAN": 0.76, "PBEsol": 0.66, "RPBE": 0.7}], "agreement": {"margin": 0.05, "all methods": {"on_each_member's_sign": {"agree": 6, "disagree": 0}, "on_each_pair's_order": {"agree": 10, "disagree": 0, "too_close_to_tell": 5}}, "PBEsol against r²SCAN": {"on_each_member's_sign": {"agree": 6, "disagree": 0}, "on_each_pair's_order": {"agree": 10, "disagree": 0, "too_close_to_tell": 5}, "mean_difference": 0.0183, "mean_absolute_difference_as_percent_of_the_mean_size": 16.3, "mean_absolute_difference_in_changes_between_members_as_percent_of_their_mean_size": 36.4}, "RPBE against r²SCAN": {"on_each_member's_sign": {"agree": 6, "disagree": 0}, "on_each_pair's_order": {"agree": 11, "disagree": 0, "too_close_to_tell": 4}, "mean_difference": -0.0383, "mean_absolute_difference_as_percent_of_the_mean_size": 9.6, "mean_absolute_difference_in_changes_between_members_as_percent_of_their_mean_size": 17.6}}}, {"quantity": "its activation energy in the easiest direction, with its effective formation from the bulk at the exact composition, in eV", "methods_and_checks": ["Plane-wave DFT, on the structures of each member's meta-GGA, which began from a learned potential's search. PBEsol and RPBE are single points. A migration barrier is the highest saddle of the lowest route found on which the defect advances without end, over the lowest form that has the same atoms, which needn't lie on that route. The faces are bare and relaxed, and are ideal cuts unless a note says otherwise. A plane's energy here is the mean of an ideal cut's two sides, so a single face of another plane can be lower. This method missed its lab check. The main method differed from 11 measured barriers of a metal's own adatom, on faces of Al, Cu, Ir, Rh and W, by 22% on average (9 too high), and gave no value for 1 more. Our limit for passing is 20%. Vacancies, formation energies and compounds' faces are unchecked."], "members": [{"member": "(100)", "note": "Its cell has 80 sites.", "r²SCAN": 1.48, "PBEsol": 1.5, "RPBE": 1.31}, {"member": "(110)", "note": "Its cell has 84 sites.", "r²SCAN": 0.99, "PBEsol": 0.91, "RPBE": 0.83}, {"member": "(111)", "note": "Its cell has 60 sites.", "r²SCAN": 1.11, "PBEsol": 1.26, "RPBE": 1.06}, {"member": "(211)", "note": "Its cell has 96 sites.", "r²SCAN": 0.97, "PBEsol": 0.94, "RPBE": 0.89}], "agreement": {"margin": 0.05, "all methods": {"on_each_member's_sign": {"agree": 4, "disagree": 0}, "on_each_pair's_order": {"agree": 5, "disagree": 0, "too_close_to_tell": 1}}, "PBEsol against r²SCAN": {"on_each_member's_sign": {"agree": 4, "disagree": 0}, "on_each_pair's_order": {"agree": 5, "disagree": 0, "too_close_to_tell": 1}, "mean_difference": 0.015, "mean_absolute_difference_as_percent_of_the_mean_size": 6.2, "mean_absolute_difference_in_changes_between_members_as_percent_of_their_mean_size": 44.8}, "RPBE against r²SCAN": {"on_each_member's_sign": {"agree": 4, "disagree": 0}, "on_each_pair's_order": {"agree": 5, "disagree": 0, "too_close_to_tell": 1}, "mean_difference": -0.115, "mean_absolute_difference_as_percent_of_the_mean_size": 10.1, "mean_absolute_difference_in_changes_between_members_as_percent_of_their_mean_size": 26.7}}}]}